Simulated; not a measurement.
{"formula": "Ba4In2Te2S5", "space_group": "P4/mbm", "property": "relaxed structure and formation energy", "method": {"name": "r²SCAN+rVV10", "program": "dft", "known_error": "On compounds with a large volume per atom in our tests, it missed measured formation enthalpies by 0.06 eV per atom and volumes by 1.7% on average. Its competing phases and elements may have used any of our builds. Put on one zero, their energies agreed within 0.13 meV per atom in nine of ten, but about one magnetic run in fifty ended in another state."}, "notes": ["A learned potential took the relaxation's first steps, and DFT finished it. No distortion of lower symmetry was looked for, except any that an order of spins or orbitals brings, so the crystal may be unstable against one.", "The values with spin–orbit coupling rest on a further run, with no atom moved. All the others leave it out.", "The hull is built from a list of measured and predicted phases of these elements, in the same method. Most of those were relaxed by a learned potential and then loosely by DFT, which in a few left the potential's cell as it was.", "A label such as Ba1 counts that element's sites, in the structure's order.", "The formation energy is relative to bcc Ba, fcc In, trigonal Te and orthorhombic S₈.", "Our list of phases has no other structure of this formula, so none was compared.", "The gap in r²SCAN+rVV10 is typically 20 to 30% too narrow, by our tests.", "With spin–orbit coupling a gap in r²SCAN+rVV10 is usually too narrow, so it needn't be nearer the real one than the gap without."], "values": {"formation_energy_eV_per_atom": -1.797, "energy_above_hull_meV_per_atom": 0, "cohesive_energy_eV_per_atom": 4.46, "band_gap_eV": 2.39, "gap_is_direct": false, "least_direct_gap_eV": 2.43, "density_g_per_cm3": 5.13, "volume_Å3_per_atom": 29.75, "magnetic_order": "none", "formation_energy_with_spin_orbit_eV_per_atom": -1.796, "band_gap_with_spin_orbit_eV": 2.28, "least_direct_gap_with_spin_orbit_eV": 2.28, "dimensions_of_bonding": 3, "is_polar": false, "nearest_neighbours_Å": {"In–S": 2.45, "In–Te": 2.82, "Ba–S": 3.08}, "neighbours": {"Ba1": "5 S (1 at 3.11 and 4 at 3.30 Å) and 4 Te at 3.89 Å", "Ba2": "8 S (2 at 3.08, 2 at 3.15 and 4 at 3.40 Å)", "In": "2 S at 2.45 Å (99° apart) and 2 Te at 2.82 Å [InS₂Te₂ tetrahedron, angles 99 to 114°]", "Te": "2 In at 2.82 Å (78° apart) and 4 Ba at 3.89 Å", "S1": "6 Ba (2 at 3.11 and 4 at 3.15 Å)", "S2": "1 In at 2.45 Å and 5 Ba (1 at 3.08, 2 at 3.30 and 2 at 3.40 Å)"}, "shortest_distances_of_other_pairs_Å": {"In–In": 3.54, "Ba–Ba": 3.73}, "lowest_mixture_of_other_formulas": [{"formula": "Ba5In4Te4S7", "space_group": "Imm2", "share_of_atoms": 0.769, "formation_energy_eV_per_atom": -1.568, "structure_is_from": "the Materials Project"}, {"formula": "BaS", "space_group": "Fm-3m", "share_of_atoms": 0.231, "formation_energy_eV_per_atom": -2.448, "structure_is_from": "the Materials Project"}], "energy_above_that_mixture_meV_per_atom": -26}, "structure": {"cell": {"a": 8.37, "c": 11.042}, "sites": [["Ba", "4e", 0, 0, 0.2815], ["Ba", "4g", 0.1576, 0.6576, 0], ["In", "4f", 0, 0.5, 0.3396], ["Te", "4h", 0.185, 0.685, 0.5], ["S", "2a", 0, 0, 0], ["S", "8k", 0.3433, 0.8433, 0.1952]], "relaxed_in": "r²SCAN+rVV10", "before_relaxation": {"source": "a calculated one from the Materials Project", "space_group": "P4/mbm", "cell": {"a": 8.51, "c": 11.18}, "sites": [["Ba", "4e", 0, 0, 0.2803], ["Ba", "4g", 0.16, 0.66, 0], ["In", "4f", 0, 0.5, 0.34], ["Te", "4h", 0.183, 0.683, 0.5], ["S", "2a", 0, 0, 0], ["S", "8k", 0.3441, 0.8441, 0.1957]]}}, "notes_on_the_results": {"notes": ["Through its 4 Te and 5 S, Ba1 shares faces with 5 Ba, edges with 4 Ba and 4 In, and corners with 9 Ba and 4 In. Through its 8 S, Ba2 shares faces with 9 Ba, edges with 2 In, and corners with 6 Ba and 2 In. Through its 2 Te and 2 S, In shares edges with 6 Ba and 1 In, and corners with 6 Ba.", "The relaxed crystal is itself among the listed phases, one from the Materials Project, and the Materials Project or the COD lists a sample in its space group.", "No moments survive from a start with parallel spins.", "The band gap is indirect, from a point near k = (0.11, 0.11, 0) to Γ. At their nearest, the two edges' k-points lie 0.12 Å⁻¹ apart. The least direct gap lies at a point near k = (0.03, 0.03, 0). Here k is in the reciprocal axes of the conventional cell."]}, "run_times": {"relaxation_and_ground_state": ["The learned potential PET-MAD, first guess at the structure, which DFT may not use (26 atoms): 12 s on 4 vCPUs (AMD EPYC).", "r²SCAN+rVV10 single point, 2 runs (26 atoms): 8 s (18 k-points, spin-polarised) and 15 s (64 k-points) on 16 vCPUs (AMD EPYC).", "r²SCAN+rVV10 single point (26 atoms, 8 k-points): 9 s on 4 vCPUs (AMD EPYC).", "r²SCAN+rVV10 relaxation (26 atoms, 18 k-points, 6 steps): 16 s on 16 vCPUs (AMD EPYC).", "r²SCAN+rVV10 single point with band energies, 6 runs (26 atoms, 18 k-points): from 6 s (bands at 4 k-points) to 13 s (bands at 18 k-points) on 16 vCPUs (AMD EPYC), summing to 63 s.", "r²SCAN+rVV10+SOC single point with band energies, 2 runs (26 atoms, 8 k-points): 21 s (with a search for the band edges over many further k-points) and 25 s (bands at 10 k-points) on 16 vCPUs (AMD EPYC).", "Together these used 41 vCPU-minutes."]}}